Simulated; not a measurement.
{"formula": "C28H22CuN8O6", "space_group": "P-1", "property": "Bader charges", "method": {"name": "r²SCAN+rVV10, with Bader's analysis of the density", "program": "our DFT code", "known_error": "In our tests on over 100 crystals, our DFT code's and VASP's mean charges of an element differed by 0.01 e in the median, and by about 0.3 e at most, in perchlorates, where our DFT code's match a calculation with all the electrons."}, "notes": ["Sites are numbered by element in the order of the structure's list, and are given only where an element's atoms differ by 0.05 e or more.", "A Bader charge is not an oxidation state: in a salt it's usually smaller, and in an alloy it also counts how the atoms share the space.", "Our own script averages the atoms' charges, and gives any maximum of the density on a bond between two like atoms of a non-metal or metalloid to those atoms.", "The remaining notes are on the crystal's structure and ground state.", "r²SCAN binds monovalent Cu in oxides too weakly against divalent Cu and the metal, by about 0.1 eV for each Cu atom in our test against measurement. So it makes Cu₂O unstable against CuO and Cu, though the real one is stable.", "Without a U, the gap in r²SCAN+rVV10 of a compound with moments on an open d shell can be several times too narrow.", "r²SCAN+rVV10 can choose the wrong magnetic order, or give one to a crystal that really has none."], "caution": "The crystal's structure or ground state is in some doubt; see the notes after the results.", "values": {"mean_charges_e": {"Cu": 1.15, "C": 0.34, "O": -1.25, "N": -1.03, "H": 0.23}, "charges_of_unlike_sites_e": {"C1": 1.06, "C2": 0.53, "C3": 1.06, "C4": 0.01, "C5": 1.69, "C6": 0.0, "C7": -0.01, "C8": 0.51, "C9": -0.03, "C10": -0.02, "C11": -0.01, "C12": -0.02, "C13": -0.01, "C14": 0.01, "O1": -1.26, "O2": -1.28, "O3": -1.22, "N1": -0.87, "N2": -1.23, "N3": -1.33, "N4": -0.69, "H1": 0.14, "H2": 0.62, "H3": 0.53, "H4": 0.62, "H5": 0.07, "H6": 0.09, "H7": 0.11, "H8": 0.07, "H9": 0.09, "H10": 0.06, "H11": 0.12}, "mean_basin_volumes_Å3": {"Cu": 13.6, "C": 9.5, "O": 16.6, "N": 14.1, "H": 4.6}}, "structure": {"cell": {"a": 6.569, "b": 8.713, "c": 10.794, "alpha": 99.99, "beta": 97.33, "gamma": 93.04}, "sites": [["Cu", "1a", 0, 0, 0], ["C", "2i", 0.0975, 0.6912, 0.3893], ["C", "2i", 0.1077, 0.1552, 0.2631], ["C", "2i", 0.1187, 0.2959, 0.4821], ["C", "2i", 0.22, 0.2475, 0.3709], ["C", "2i", 0.2324, 0.2099, 0.8869], ["C", "2i", 0.2727, 0.7146, 0.3234], ["C", "2i", 0.3151, 0.5996, 0.2248], ["C", "2i", 0.3874, 0.152, 0.1538], ["C", "2i", 0.395, 0.237, 0.8068], ["C", "2i", 0.4026, 0.852, 0.3593], ["C", "2i", 0.4252, 0.2937, 0.3669], ["C", "2i", 0.4329, 0.1236, 0.7054], ["C", "2i", 0.481, 0.6233, 0.1619], ["C", "2i", 0.5089, 0.244, 0.2569], ["O", "2i", 0.1374, 0.6179, 0.8941], ["O", "2i", 0.1612, 0.3232, 0.9506], ["O", "2i", 0.1828, 0.0665, 0.8897], ["N", "2i", 0.0548, 0.4234, 0.653], ["N", "2i", 0.0609, 0.7743, 0.4986], ["N", "2i", 0.1884, 0.1096, 0.156], ["N", "2i", 0.1946, 0.4172, 0.5723], ["H", "2i", 0.0518, 0.8819, 0.7377], ["H", "2i", 0.034, 0.6581, 0.9465], ["H", "2i", 0.0759, 0.5045, 0.7364], ["H", "2i", 0.1688, 0.5207, 0.9243], ["H", "2i", 0.2195, 0.491, 0.1969], ["H", "2i", 0.333, 0.0169, 0.6772], ["H", "2i", 0.333, 0.7232, 0.7512], ["H", "2i", 0.3691, 0.9396, 0.4367], ["H", "2i", 0.4495, 0.1113, 0.0669], ["H", "2i", 0.4865, 0.4678, 0.9127], ["H", "2i", 0.5174, 0.3676, 0.4476]], "relaxed_in": "r²SCAN+rVV10", "starting_structure": "a measured one from the Crystallography Open Database"}, "ground_state": {"method": "r²SCAN+rVV10", "program": "our DFT code", "energy_above_hull_meV_per_atom": 209, "magnetic_order": "ferromagnetic", "kind_of_order_is_decided_in_this_method": false}, "notes_on_the_results": {"notes": ["The remaining notes are on the crystal's structure and ground state.", "Its volume ends 8% smaller than in the measured structure from which it began. The calculation leaves out thermal and zero-point expansion.", "The magnetic order is undecided, since the lowest states are too close to rank with confidence."]}, "run_times": {"this_property": ["Our DFT code, r²SCAN+rVV10 single point with Bader charges (65 atoms, 96 k-points, spin-polarised): 2.6 min on 16 vCPUs (AMD EPYC)."]}}